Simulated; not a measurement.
{"formula": "Ta7Mo", "space_group": "Pmmm", "property": "electric field gradients and quadrupole couplings", "method": {"name": "r²SCAN", "program": "dft", "known_error": "In our tests on 74 crystals, 83 quadrupole couplings of various elements lay typically 10% from the measured ones, and within 25% four times in five, though small ones can be far off."}, "notes": ["The gradients are for atoms at rest. Vzz is the tensor's principal value of largest size. A coupling is the size of eQVzz/h, for the isotope's tabulated quadrupole moment Q (Stone, IAEA, INDC(NDS)-0833, 2021). A site's number counts its element's sites in the structure's order.", "Spin–orbit coupling is left out, which can move the gradients at and beside Ta. In our tests it moved some heavy elements' by next to nothing, and Bi's in Bi₂Se₃ by over half."], "caution": "Some of these results are doubtful; see the notes after them.", "values": {"sites": {"Ta1": {"Vzz_1e21_V_per_m2": -5.75, "asymmetry": 0.09, "isotope": "181Ta", "quadrupole_coupling_size_MHz": 440, "highest_NQR_line_MHz": 94.3}, "Ta2": {"Vzz_1e21_V_per_m2": -6.36, "asymmetry": 0.5, "isotope": "181Ta", "quadrupole_coupling_size_MHz": 488, "highest_NQR_line_MHz": 102}, "Ta3": {"Vzz_1e21_V_per_m2": 2.95, "asymmetry": 0.36, "isotope": "181Ta", "quadrupole_coupling_size_MHz": 226, "highest_NQR_line_MHz": 47.8}, "Ta4": {"Vzz_1e21_V_per_m2": -1.85, "asymmetry": 0.77, "isotope": "181Ta", "quadrupole_coupling_size_MHz": 142, "highest_NQR_line_MHz": 28.5}, "Ta5": {"Vzz_1e21_V_per_m2": null}, "Mo": {"Vzz_1e21_V_per_m2": 1.58, "asymmetry": 0.09, "Vzz_axis": "along c", "isotope": "95Mo", "quadrupole_coupling_size_MHz": 0.838, "highest_NQR_line_MHz": 0.251}}}, "structure": {"cell": {"a": 3.28, "b": 4.656, "c": 9.272}, "sites": [["Ta", "1a", 0, 0, 0], ["Ta", "1c", 0, 0, 0.5], ["Ta", "1f", 0.5, 0.5, 0], ["Ta", "2r", 0, 0.5, 0.2612], ["Ta", "2s", 0.5, 0, 0.2462], ["Mo", "1h", 0.5, 0.5, 0.5]], "relaxed_in": "r²SCAN", "starting_structure": "a calculated one from the Alexandria database"}, "ground_state": {"method": "r²SCAN", "program": "dft", "energy_above_hull_meV_per_atom": 18, "magnetic_order": "none"}, "notes_on_the_results": {"notes": ["In 10²¹ V/m², Vzz comes out as −0.45 (asymmetry 0.96) at Ta5. That isn't given as a value, since it changes much with the k-points.", "At Mo, a coarser mesh of k-points changes the gradient by 8%.", "By Löwdin's projections, Mo's d orbitals hold 5.43 electrons, and dxy + dx²−y² − (dxz + dyz)/2 − dz² is −0.05, with z along the axis of Vzz. These counts move charge from anions to cations, so they compare only between sites with like neighbours, and to about 0.03 electron. A positive imbalance makes Vzz more positive, but uneven p orbitals, which aren't counted, often outweigh it.", "At Ta1, Ta2, Ta3 and Ta4, a coarser mesh of k-points may change the gradient by up to a quarter, or by 0.04 × 10²¹ V/m² where it is small.", "Where the asymmetry is near 1, Vzz's sign and axis say little."]}, "run_times": {"this_property": ["r²SCAN single point with electric field gradients, 2 runs (8 atoms): 7 s (1,260 k-points) and 11 s (2,808 k-points) on 16 vCPUs (AMD EPYC).", "r²SCAN single point (8 atoms, 616 k-points): 51 s on 4 vCPUs (Intel Xeon).", "Together these used 8.2 vCPU-minutes."]}}